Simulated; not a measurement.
{"formula": "KLuFeO3", "space_group": "Cmcm", "property": "band gap", "method": {"name": "HSE06, without phonons or spin–orbit coupling", "program": "dft", "known_error": "In our tests on 44 magnetic insulators of 3d metals, HSE06 missed the measured gap, mostly an edge of absorption, by 0.7 eV on average, and was usually too wide."}, "notes": ["Whether the gap is direct is judged in the zone of the magnetic cell, which is twice as large as the crystal's primitive cell and folds its bands.", "Excitations within a partly filled d shell can absorb light far below this gap.", "The remaining notes are on the crystal's structure and ground state.", "r²SCAN+U can choose the wrong magnetic order, or give one to a crystal that really has none."], "caution": "The crystal's structure or ground state is in some doubt; see the notes after the results.", "structure": {"cell": {"a": 3.466, "b": 12.9, "c": 8.857}, "sites": [["K", "4c", 0, 0.3117, 0.25], ["Lu", "4a", 0, 0, 0], ["Fe", "4c", 0, 0.5862, 0.25], ["O", "4c", 0, 0.9843, 0.25], ["O", "8f", 0, 0.3923, 0.5391]], "relaxed_in": "r²SCAN+U (U = 2.5 eV on Fe)", "starting_structure": "a calculated one from the Open Quantum Materials Database"}, "values": {"band_gap_eV": 2.59, "gap_type": "direct", "least_direct_gap_eV": 2.59, "sizes_of_the_largest_moments_within_atomic_spheres_μB": {"Fe": 3.12}}, "ground_state": {"method": "r²SCAN+U", "program": "dft", "energy_above_hull_meV_per_atom": 162, "band_gap_eV": 2.0, "magnetic_order": "antiferromagnetic"}, "notes_on_the_results": {"notes": ["The remaining notes are on the crystal's structure and ground state.", "The lowest calculated mixture of competing phases rests on the fitted energy of Fe, with which that metal's compounds are usually off by 0.1 eV for each of its atoms, and seldom by over 0.3. Alloys and other metal-rich compounds of Fe are left out in r²SCAN+U, and one of them might lower the mixture."]}, "run_times": {"this_property": ["HSE06 single point with band energies (24 atoms, 20 k-points, bands at 6 k-points, spin-polarised): 2.4 min on 16 vCPUs (Intel Xeon)."]}}